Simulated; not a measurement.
{"formula": "PbS", "space_group": "Fm-3m", "property": "point defect", "of": {"defect": "F on S's site"}, "method": {"name": "DD-RSH-CAM supercell at one k-point, with the atoms relaxed from where r²SCAN+rVV10 left them after a search in PBEsol, and corrected for its size, with r²SCAN+rVV10's changes of energy in a larger supercell of 128 atoms", "program": "VASP 6.6.1, with our DFT code for the band gap and the permittivities, and pydefect 0.10.1 for the correction", "known_error": "Seventeen donors' levels were 0.19 eV from measured ones on average, but the six deeper than 0.1 eV were 0.4 off and the worst 1.7; those tests had no larger supercell and no relaxation in the hybrid."}, "notes": ["Charges from +1 to −1 were calculated, in a supercell of 54 atoms whose images lie 12.6 Å apart. There, at one mean-value k-point, away from Γ, VASP relaxed seven defect structures with PBEsol, and then, with r²SCAN+rVV10, the best at each charge that the defect held. A relaxation stops, often at its first step in the second functional, once it is predicted to gain under 4 meV more in the first or 8 meV in the second, and that gain is counted. One that runs out of steps may have up to 50 meV left. The size correction (after Kumagai and Oba) uses a static permittivity of over 200.", "A DX centre isn't ruled out, since the search has missed that deep state of charge −1 in other such donors. Only the nearest neighbours are listed, so longer bonds may be left out.", "A shallow level's depth isn't the hybrid's own, since the model takes its mass and permittivity from the study in r²SCAN.", "The remaining notes are on the crystal's structure and ground state.", "The ground state's two gaps alone don't show whether spin–orbit coupling has inverted the bands.", "Without spin–orbit coupling, the gap in r²SCAN+rVV10 of a compound of Pb, Bi or Po can be far wider than the real one, as it is in PbTe and Bi₂Te₃.", "With spin–orbit coupling a gap in r²SCAN+rVV10 is usually too narrow, unless the bands are inverted, so it needn't be nearer the real one than the gap without."], "caution": "Some of these results are doubtful; see the notes after them.", "structure": {"cell": {"a": 5.941}, "sites": [["Pb", "4a", 0, 0, 0], ["S", "4b", 0.5, 0.5, 0.5]], "relaxed_in": "r²SCAN+rVV10", "starting_structure": "a measured one from the Crystallography Open Database"}, "values": {"host_band_gap_eV": 0.57, "stable_charges": [1, 0], "further_charges_may_be_stable": true, "transition_levels": [{"charges": "+1/0", "above_valence_band_eV": 0.57, "below_conduction_band_eV": 0.0, "kind": "shallow donor"}]}, "ground_state": {"method": "r²SCAN+rVV10", "program": "our DFT code", "energy_above_hull_meV_per_atom": 0, "magnetic_order": "none"}, "notes_on_the_results": {"notes": ["VASP then relaxed the perfect cell and two of the defect's structures in DD-RSH-CAM, on the same lattice but without dispersion forces. The perfect cell's atoms hardly moved. The valence-band top is the perfect cell's highest level, moved by r²SCAN's step from its k-point to the true top, and the gap of 0.6 eV is DD-RSH-CAM's by our DFT code. These values leave out spin–orbit coupling, which narrows the ground state's gap by 0.48 eV. DD-RSH-CAM's share of exact exchange falls from 100% at short range to 7% at long range, which is the inverse of the crystal's electronic permittivity, and is half way between at 0.4 Å.", "With r²SCAN+rVV10, VASP also relaxed the states that are stable or nearly so in a larger supercell, of 128 atoms whose images lie 16.8 Å apart, and corrected them likewise. That changed their energies by −0.06 eV at +1. DD-RSH-CAM wasn't run in that cell, and its energies at those charges are given the same changes.", "As the Fermi level rises through the gap, the defect's charge goes from +1 to 0. (+1/0) is shallow: no deeper state of its electron was found, and a hydrogen-like model with a calculated band mass of 0.19 free-electron masses binds it by under 0.01 eV. No negative state was found to be stable in the gap.", "Counting from the valence-band top, the study from r²SCAN+rVV10's energies, in HSE06's gap of 0.8 eV, has (+1/0) shallow, under 0.01 eV from the conduction-band bottom by a hydrogen-like model.", "At a charge of +1, it has 3 Pb at 2.51 to 2.71 Å, where S had 6 Pb at 2.97 Å, and lies 0.7 Å off the site.", "In DD-RSH-CAM some of the charge is in a band at a charge of 0, so that state is left out.", "The defect's own relaxation in DD-RSH-CAM gained 0.02 eV at +1.", "These further numbers aren't settled. A state at a charge of 0 isn't counted, since some of the charge is in a band. If it is counted, then by DD-RSH-CAM's own states, at +1 and 0, (+1/0) lies 0.27 eV inside the conduction band. The energy of so spread an electron depends on the cell. At its one k-point, the perfect crystal's lowest empty level lies 0.50 eV above the conduction-band bottom, and the electron gains up to 0.12 eV by exchange with itself."]}, "run_times": {"this_property": ["Our DFT code, r²SCAN DFPT permittivity and Born charges with their ground state (2 atoms, 9×9×9 k-mesh, 9×9×9 k-mesh for the density and further k-points of its own for the field's response): 19 s on 4 vCPUs (Intel Xeon 6975P-C).", "Our DFT code, RPA@r²SCAN dielectric matrix at one q-point with its ground state (2 atoms, 2×2×2 k-mesh, 471 empty bands, 150 eV screening cutoff): 3 s on 4 vCPUs (AMD EPYC).", "Our DFT code, DD-RSH-CAM single point (2 atoms, 7×7×7 k-mesh): 9 s on 16 vCPUs (AMD EPYC).", "Our DFT code, DD-RSH-CAM's screened stand-in single point with band energies (2 atoms, 7×7×7 k-mesh, bands at 1 k-point): 12 s on 16 vCPUs (AMD EPYC).", "Our DFT code, r²SCAN single point, 2 runs (2 atoms): 3 s (6×6×6 k-mesh) and 3 s (9×9×9 k-mesh) on 4 vCPUs.", "Our DFT code, r²SCAN single point with band energies, 3 runs (2 atoms): from 2 s (432 k-points, bands at 12 k-points) to 4 s (7×7×7 k-mesh, bands at 4 k-points) on 4 vCPUs (AMD EPYC), summing to 10 s.", "Our DFT code, HSE06 single point with band energies (2 atoms, 7×7×7 k-mesh, bands at 1 k-point): 10 s on 16 vCPUs (AMD EPYC).", "Our DFT code, r²SCAN DFPT Γ-point phonons, permittivity and Born charges with their ground state (2 atoms, 9×9×9 k-mesh, 9×9×9 k-mesh for the density and further k-points of its own for the field's response): 24 s on 4 vCPUs (AMD EPYC).", "Our DFT code, r²SCAN DFPT Γ-point phonons with their ground state (2 atoms, 14×14×14 k-mesh): 8 s on 16 vCPUs (AMD EPYC).", "pydefect, finite-size charge corrections, 8 runs: 1 to 3 s each on 4 vCPUs, summing to 15 s.", "Its runs, timed or not, include those on the perfect crystal, and the semilocal search for the defect's structures."]}}